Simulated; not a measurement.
{"formula": "Sc6Sn2B", "space_group": "Fm-3m", "property": "orbital make-up of the electronic states", "method": {"name": "r²SCAN, with Löwdin's projections of the states", "program": "our DFT code", "known_error": "In our tests on 61 crystals, our DFT code and VASP agreed within 0.05 eV on a centre and 1 point on a share nine times in ten, but another choice of orbitals often changes a share by 10 to 60% of itself, and typically moves a centre by 0.1 eV, or by 0.3 for an early metal's d and 0.7 for a metal's p."}, "notes": ["Our DFT code projects the states on free atoms' orbitals, made orthogonal by Löwdin's method, and our own script averages over energy, so counts and shares are approximate.", "A shell's centre is the mean energy of the middle 80% of its filled states, over all its element's atoms, and its marks are the means around their 10% and 90% points. Its count includes its share of the bonds, so a formally empty shell has one too.", "Energies are from the Fermi level, and states are counted down to −17 eV. A shell may have gaps between its marks, so its centre is a mean and needn't be a level. Weight in a distant band can pull a mark far out, and the centre too.", "Densities of states are of both spins, and are converged to about 5%, except beside narrow peaks and in dips. Those at the Fermi level are averaged over about 0.1 eV, so beside a steep edge they take in its tail.", "The rest of the states lies in shells that aren't named, such as most elements' outer s, or in no orbital, as between the atoms. Most metals' empty p shells aren't projected on, so their neighbours' counts and shares take in part of that weight.", "The d shell of Sc is wide enough to take in part of the neighbours' states, so its weight in the filled states and at the Fermi level can be too high.", "These states are calculated without spin–orbit coupling, which would split Sn 5p."], "caution": "The crystal's structure or ground state is in some doubt; see the notes after the results.", "values": {"filled_shells": {"Sc 3d": {"electrons_per_atom": 1.8, "centre_eV": -1.69, "lower_mark_eV": -4.7, "upper_mark_eV": -0.2}, "Sn 5s": {"electrons_per_atom": 1.4, "centre_eV": -7.86, "lower_mark_eV": -8.5, "upper_mark_eV": -6.0}, "Sn 5p": {"electrons_per_atom": 3.5, "centre_eV": -2.56, "lower_mark_eV": -4.0, "upper_mark_eV": -1.5}, "B 2p": {"electrons_per_atom": 2.8, "centre_eV": -2.05, "lower_mark_eV": -3.7, "upper_mark_eV": -1.2}}, "states_at_the_fermi_level_per_eV_per_atom": 0.61, "mean_states_per_eV_per_atom_in_ranges_from_the_fermi_level": {"−1.5 to 0 eV": 0.5, "−0.3 to 0 eV": 0.59, "0 to 0.3 eV": 0.9, "0 to 1.5 eV": 0.99}, "shares_at_the_fermi_level_percent": {"Sc 3d": 86, "Sn 5p": 4, "B 2p": 1, "the rest": 9}, "states_at_the_fermi_level_per_eV_per_atom_of_its_element": {"Sc 3d": 0.78, "Sn 5s": 0.004, "Sn 5p": 0.11, "B 2p": 0.068}}, "structure": {"cell": {"a": 9.167}, "sites": [["Sc", "24e", 0.2493, 0, 0], ["Sn", "8c", 0.25, 0.25, 0.25], ["B", "4a", 0, 0, 0]], "relaxed_in": "r²SCAN", "starting_structure": "a calculated one from the Alexandria database"}, "ground_state": {"method": "r²SCAN", "program": "our DFT code", "energy_above_hull_meV_per_atom": 15, "magnetic_order": "ferromagnetic"}, "notes_on_the_results": {"notes": ["Within 1.5 eV of the Fermi level the density of states, per eV and atom and averaged over about 0.1 eV, is highest (1.42) at the upper end of that range. Within 1.5 eV of the Fermi level it is lowest (0.17) at −0.95 eV.", "The remaining notes are on the crystal's structure and ground state.", "DFT often gives a metal weak moments that the real one lacks, so this one's may not be real."]}, "run_times": {"this_property": ["Our DFT code, r²SCAN single point with density of states (9 atoms, 7×7×7 k-mesh, 13×13×13 k-mesh for the density of states, spin-polarised): 20 s on 16 vCPUs (AMD EPYC)."]}}